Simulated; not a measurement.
{"formula": "GaSe", "space_group": "C2/m", "property": "self-trapping of a carrier as a small polaron", "of": {"carrier": "hole"}, "method": {"name": "r²SCAN+rVV10 supercell at one k-point, searched from several distortions in PBEsol, with the carrier's self-interaction avoided by taking its energy from an orbital of the distorted, neutral cell and its forces from a run with a twentieth of it, and corrected for the cell's size", "program": "VASP 6.6.1, with our DFT code for the permittivities, and pydefect 0.10.1 for the correction", "known_error": "In 34 cases in oxides and halides, of which only three were free holes, it agreed with measurement on whether a carrier traps itself."}, "notes": ["Only a few of the crystal's bonds and sites were distorted, so a trap elsewhere isn't ruled out.", "The remaining notes are on the crystal's structure and ground state.", "The gap in r²SCAN+rVV10 is typically 20 to 30% too narrow, by our tests."], "structure": {"cell": {"a": 16.601, "b": 3.757, "c": 9.818, "beta": 104.74}, "sites": [["Ga", "4i", 0.0665, 0, 0.0876], ["Ga", "4i", 0.2539, 0, 0.699], ["Ga", "4i", 0.3623, 0, 0.5754], ["Se", "4i", 0.0441, 0, 0.3296], ["Se", "4i", 0.3438, 0, 0.3202], ["Se", "4i", 0.3423, 0, 0.9418]], "relaxed_in": "r²SCAN+rVV10", "starting_structure": "a calculated one from the Alexandria database"}, "values": {"trapping_energy_eV": 0.0}, "ground_state": {"method": "r²SCAN+rVV10", "program": "our DFT code", "energy_above_hull_meV_per_atom": 17, "magnetic_order": "none"}, "notes_on_the_results": {"notes": ["The supercell has 48 atoms, and its images lie 10.0 Å apart. In that cell, at one mean-value k-point, away from Γ, VASP relaxed six starting distortions with PBEsol, and then with r²SCAN+rVV10 the lowest that stayed localised and the likeliest that didn't. In r²SCAN+rVV10, at that k-point, the undistorted cell's highest filled orbital is 65% on Se and 35% on Ga, counting only what lies within spheres about the atoms.", "No self-trapped hole was found. Held on and around one Ga (one with 1 Ga and 3 Se neighbours), it costs 0.35 eV more than a free hole at the valence-band top, and is on the verge of spreading out. So the trapping energy is given as 0. A large polaron, wider than the cell, isn't ruled out.", "A starting distortion around a single atom was calculated for Se and Ga. A lower state may have been missed, since the starting structures covered two of the three sites of Se and one of the three sites of Ga.", "The remaining notes are on the crystal's structure and ground state.", "The crystal lies 17 meV per atom above another structure of this formula, a measured one (COD 2105478) in space group P-6m2."]}, "run_times": {"this_property": ["Our DFT code, r²SCAN single point, 2 runs (12 atoms): 20 s (36 k-points) and 36 s (144 k-points) on 4 vCPUs (AMD EPYC).", "Our DFT code, r²SCAN single point with band energies (12 atoms, 36 k-points, bands at 61 k-points): 8 s on 16 vCPUs (AMD EPYC).", "Our DFT code, r²SCAN single point with band energies (12 atoms, 36 k-points, bands at 5 k-points): 16 s on 4 vCPUs (AMD EPYC).", "Our DFT code, r²SCAN DFPT Γ-point phonons, permittivity and Born charges with their ground state (12 atoms, 60 k-points, further k-points of its own for the field's response): 95 s on 16 vCPUs (Intel Xeon).", "pydefect, finite-size charge corrections, 2 runs: 2 to 3 s each on 4 vCPUs (Intel Xeon)."]}}